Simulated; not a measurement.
{"formula": "MgBeS2", "space_group": "Cm", "property": "piezoelectric response", "method": {"name": "r²SCAN, from the Berry phases and stresses of strained cells, the Born charges and the vibrations at Γ, at 0 K", "program": "dft", "known_error": "In our tests of r²SCAN on three crystals like wurtzite, d₃₃ was 2 to 20% from the measured one, and a soft crystal's coefficients, or those whose electrons' and atoms' parts largely cancel, can be much further off."}, "notes": ["The coefficients are the independent ones of one domain, in Voigt's notation, with x along a and y in the plane of a and b. e is for a held strain, and d for a free crystal. Both change sign in the inverted crystal.", "The remaining notes are on the crystal's structure and ground state.", "The gap in r²SCAN is typically 20 to 30% too narrow, by our tests."], "values": {"largest_longitudinal_e_C_per_m2": 0.25, "largest_longitudinal_d_pC_per_N": 2.9, "largest_shear_d_pC_per_N": 8.1, "size_of_hydrostatic_d_pC_per_N": 0.6, "largest_longitudinal_g_mV_m_per_N": 43.2, "largest_thickness_coupling_k2_percent": 0.7, "largest_shear_thickness_coupling_k2_percent": 1.8, "largest_clamped_film_e31f_C_per_m2": 0.31, "largest_harvesting_figure_GPa": 1.4, "e_C_per_m2": {"e11": 0.25, "e12": 0.01, "e13": -0.16, "e15": 0.06, "e24": -0.24, "e26": 0.0, "e31": -0.03, "e32": -0.02, "e33": 0.01, "e35": -0.08}, "d_pC_per_N": {"d11": 2.7, "d12": 0.3, "d13": -2.4, "d15": 0.5, "d24": -7.5, "d26": 2.9, "d31": -0.2, "d32": 0.1, "d33": -0.1, "d35": -1.9}, "elastic_constants_GPa": {"C11": 137, "C12": 32.9, "C13": 57.0, "C22": 129, "C23": 50.8, "C33": 132, "C44": 35.4, "C55": 40.9, "C66": 25.4, "C15": 2.4, "C25": 9.3, "C35": -13.1, "C46": 10.1}}, "structure": {"cell": {"a": 12.232, "b": 3.672, "c": 6.567, "beta": 99.01}, "sites": [["Mg", "2a", 0, 0, 0], ["Mg", "2a", 0.2405, 0, 0.7218], ["Be", "2a", 0.4886, 0, 0.478], ["Be", "2a", 0.7478, 0, 0.2447], ["S", "2a", 0.2009, 0, 0.0758], ["S", "2a", 0.4408, 0, 0.772], ["S", "2a", 0.6644, 0, 0.5063], ["S", "2a", 0.9237, 0, 0.3229]], "relaxed_in": "r²SCAN", "starting_structure": "a calculated one from the Alexandria database"}, "ground_state": {"method": "r²SCAN", "program": "dft", "energy_above_hull_meV_per_atom": 82, "magnetic_order": "none"}, "notes_on_the_results": {"notes": ["The longitudinal e is largest in size along (x, y, z) = (1.00, 0.00, 0.07), at +0.25 C/m². Of that, −0.56 comes from the electrons with the atoms held, and +0.81 from the atoms' shifts.", "A plate's most nearly longitudinal thickness vibration has a coupling k² of up to 0.7%, with the plate's normal along (x, y, z) = (1.00, 0.00, 0.06). Along it, the static permittivity with the cell held is 7.0, and the stiffness against stretching is 137 GPa. A shear thickness vibration's k² is up to 1.8%, with the normal along (x, y, z) = (0.43, 0.88, 0.21). Its motion is along (x, y, z) = (−0.56, −0.06, 0.83), with an e of 0.18 C/m² in size and a stiffness at zero field of 25.5 GPa. The static permittivity along that normal is 7.7.", "In a film that its substrate holds in the plane, the transverse coefficient e₃₁,f, which is the charge on its faces for a stretch in the plane, is up to 0.31 C/m² in size, with the film's normal along (x, y, z) = (−0.56, 0.79, 0.25). With that normal, e₃₁,f is +0.31 C/m² for a stretch along (x, y, z) = (−0.25, −0.45, 0.86), against −0.12 for one across that. Of the +0.31, −0.51 comes from the electrons with the atoms held, and +0.82 from the atoms' shifts. The harvesting figure e₃₁,f²/ε is up to 1.4 GPa, with the normal along (x, y, z) = (−0.59, 0.77, 0.25), where the film's relative permittivity is 7.6.", "In size, the largest longitudinal d is 2.9 pC/N, along (x, y, z) = (−0.13, 0.84, 0.53). The largest voltage coefficient g of a plate with electrodes on its faces, which is d over the free crystal's permittivity, both along its normal, is 43.2 mV m/N, along a. The largest shear coefficient of any cut is 8.1 pC/N in size, with the field along b, and the shear in a plane that contains the field. The hydrostatic coefficient, which is the polarisation that an equal pressure on all sides gives, is 0.6 pC/N in size."]}, "run_times": {"this_property": ["r²SCAN DFPT Γ-point phonons, permittivity and Born charges with their ground state (8 atoms, 72 k-points, further k-points of its own for the field's response): 17 s on 16 vCPUs (AMD EPYC).", "r²SCAN single point with Berry-phase polarisation, 9 runs (8 atoms, 196 k-points): 13 to 28 s each on 4 vCPUs (AMD EPYC), summing to 2.9 min.", "Together these used 16 vCPU-minutes."]}}